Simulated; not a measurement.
{"formula": "Hf2ZrZnN", "space_group": "Cmcm", "property": "optical response and colour of a metal", "method": {"name": "r²SCAN", "program": "dft", "known_error": "In our tests on 21 metals, its reflectance near 633 nm missed the measured one by 4 percentage points in the median, but by 19 to 28 in copper, TiN and AuAl₂, and in an earlier test by 38 in VN."}, "notes": ["The spectrum is that of independent particles, without local fields or spin–orbit coupling. The free electrons' damping isn't calculated, but taken as 0.1 eV. The transitions between bands are smeared by 0.1 eV, and their lifetimes, which would smooth peaks and dips, are left out.", "A reflectance is a flat surface's at normal incidence, and the colour is that of its mirror reflection in daylight. They and ε are means over polarisations. The film is free-standing and has that mean ε, and the sunlight is AM1.5G. The sphere is far smaller than the wavelength, and a value for a range is a mean over photon energy.", "The lowest plasmon is taken as the first energy at which ε₁ rises through zero with an ε₂ under 2, or under 5 if that zero is sharp. The strongest peak of energy loss can lie far higher. Over 8 eV ε₁ often grazes zero, so the plasmon can be many eV wide, and another zero could have counted. Its energy hasn't been tested against measurement."], "values": {"unscreened_plasma_energy_of_free_electrons_eV": 3.77, "least_unscreened_plasma_energy_over_polarisations_eV": 2.55, "polarisation_of_plasmon_and_onset": "along a", "lowest_plasmon_eV": 16.6, "interband_onset_eV": null, "reflectance_percent": {"450 nm": 45, "550 nm": 50, "633 nm": 51, "650 nm": 52}, "permittivity_at_633_nm": {"ε1": 3.6, "ε2": 20}, "interband_ε2": {"0.5 eV": 32, "0.75 eV": 19, "1 eV": 26, "1.25 eV": 19, "1.5 eV": 16, "2 eV": 19, "3 eV": 11, "5 eV": 7.4}, "colour_CIELAB": {"L*": 76, "a*": -1, "b*": 6, "C*": 6}, "sunlight_absorbed_by_an_opaque_piece_percent": 48, "daylight_through_a_10_nm_film_percent": 26, "width_of_hyperbolic_range_eV": 0.0, "absorption_of_a_small_sphere_in_water_um2_per_um3": {"400 to 700 nm": 17, "700 to 1350 nm": 6.1}, "mean_interband_ε2_from_800_to_2500_nm": 21}, "structure": {"cell": {"a": 3.325, "b": 11.238, "c": 8.856}, "sites": [["Hf", "8f", 0, 0.3716, 0.0463], ["Zr", "4c", 0, 0.049, 0.25], ["Zn", "4c", 0, 0.7488, 0.25], ["N", "4a", 0, 0, 0]], "relaxed_in": "r²SCAN", "starting_structure": "a calculated one, made by putting other elements into a structure from the Materials Project or the Crystallography Open Database and relaxing it with the learned potential PET-OMat"}, "ground_state": {"method": "r²SCAN", "program": "dft", "energy_above_hull_meV_per_atom": 3, "magnetic_order": "none"}, "notes_on_the_results": {"notes": ["The free electrons' plasma energy is 3.77 eV (5.3 along a, 2.5 along b and 2.8 along c). The plasmon is given for light polarised along a, where the crystal conducts best. That polarisation's ε₁ first rises through zero at 1.50 eV, but with an ε₂ of 14 that is too damped to count as a plasmon. The lowest zero that is sharp, or has little loss, is the plasmon at 16.60 eV.", "Up to 8 eV, the mean ε₂ of the transitions between bands has local peaks of 26 at 1.0 eV and 20 at 1.9 eV. For light polarised along a, the ε₂ of the transitions between bands is already over 1 at 0.3 eV, the lowest energy that is looked at, so no onset is given. A clear window, in which it stays under 1 just above the plasmon, is looked for only where the plasmon lies under 5 eV.", "At 633 nm, by axis, ε is −1.2 + 16i along a, 7.4 + 20i along b and 4.6 + 24i along c. Depending on the polarisation, it reflects 51% along a, 49% along b and 54% along c, a contrast of 4 points by the unrounded values.", "The absorption of a small sphere of it in water has no strong, clear peak between 0.5 and 5 eV, but rises to 51 μm² per μm³ by 5 eV. The sphere's plasmon needs ε₁ near −3.5 and a small ε₂.", "From 1.84 eV to 3.33 eV, ε₁ is negative for one polarisation and positive for another, and that is the widest of several such stretches. But to count as hyperbolic it has to be larger in size than ε₂ in both, and no such range is 0.05 eV wide. Within that stretch it comes nearest at 2.48 eV, where ε is −0.32 + 11i along a, 1.9 + 17i along b and −1.6 + 15i along c."]}, "run_times": {"this_property": ["r²SCAN single point with independent-particle optics (10 atoms, 432 k-points, 216-point k-mesh for the optics, 164 bands, k·p interpolation between the k-points): 2.8 min on 4 vCPUs (AMD EPYC)."]}}